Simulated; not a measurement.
{"formula": "ZnV2O6", "space_group": "C2/m", "property": "surface energy and band edges", "of": {"face": "(2 0 1)", "termination": "O, with O at 1.19 Å beneath it as cut"}, "method": {"name": "r²SCAN on a slab, with HSE06 for the band edges that are marked so", "program": "dft", "known_error": "In our tests on ten faces, ionisation energies were on average 0.4 eV off in HSE06 and 0.8 in r²SCAN, and up to 1.1 and 1.7 too low (MgO), and seven faces' affinities 0.3 and 0.4 eV off on average, and up to 0.9 and 1.2; the surface energy is untested."}, "notes": ["The band edges are the crystal's own, and leave out the face's states in the gap.", "The cut isn't flat, but goes round some atoms.", "The cut breaks 12.3 Zn–O (2.21 Å) bonds per nm², for the two new faces together.", "The slab is bare and stoichiometric. A learned potential (PET-OMat) chose its cut and starting positions, from which r²SCAN relaxed it, with its middle held. A reconstruction may have been missed.", "The remaining notes are on the crystal's structure and ground state.", "A measured crystal that otherwise matches it is reported with a distortion to a lower symmetry, which the calculated one lacks.", "In our tests on thirteen oxides of pentavalent V, the gap in r²SCAN was from 13% narrower than the measured one to 30% wider, and more often wider."], "values": {"surface_energy_J_per_m2": 0.51, "ionisation_energy_eV": 8.7, "electron_affinity_eV": 6.08, "ionisation_energy_hse06_eV": 9.49, "electron_affinity_hse06_eV": 5.67, "gap_at_face_eV": 2.46, "filled_surface_states_above_valence_top_eV": 0.17, "tensile_surface_stress_averaged_over_directions_N_per_m": 0.8, "outer_atoms_move_out_from_slab_middle_A": {"O": 0.18}}, "structure": {"cell": {"a": 9.265, "b": 3.477, "c": 6.633, "beta": 110.34}, "sites": [["Zn", "2a", 0, 0, 0], ["V", "4i", 0.1958, 0, 0.6607], ["O", "4i", 0.0379, 0, 0.7276], ["O", "4i", 0.3059, 0, 0.4325], ["O", "4i", 0.3458, 0, 0.8888]], "relaxed_in": "r²SCAN", "starting_structure": "a measured one from the Crystallography Open Database", "slab": {"atoms": 54, "thickness_A": 18.6, "surface_cell": {"a": 3.48, "b": 9.48, "gamma": 100.6}}}, "ground_state": {"method": "r²SCAN", "program": "dft", "energy_above_hull_meV_per_atom": 4, "magnetic_order": "none"}, "notes_on_the_results": {"notes": ["The remaining notes are on the crystal's structure and ground state.", "The crystal's relaxation began in space group C2 with 9 atoms in the primitive cell, and ended within 0.03 Å of the higher symmetry of space group C2/m."]}, "run_times": {"this_property": ["The learned potential PET-OMat, first guess at the structure, which DFT may not use (9 atoms): 10 s on 4 vCPUs (AMD EPYC).", "The learned potential PET-OMat, screening and relaxations of candidate slabs, 3 runs (at most 128 atoms): from 1.7 min (1 face) to 9.8 min (13 faces) on 16 vCPUs (AMD EPYC), summing to 14 min.", "r²SCAN relaxation in a fixed cell, 6 runs (cell with vacuum): from 18 s (36 atoms, 10 k-points, 8 steps) to 53 s (90 atoms, 10 k-points, 6 steps) on 16 vCPUs (AMD EPYC), summing to 3.3 min.", "r²SCAN single point, 7 runs (cell with vacuum): from 11 s (54 atoms, 4 k-points) to 37 s (90 atoms, 12 k-points) on 16 vCPUs (AMD EPYC), summing to 2.5 min.", "r²SCAN single point, 5 runs: from 11 s (18 atoms, 72 k-points) to 26 s (54 atoms, 4 k-points, cell with vacuum) on 4 vCPUs (AMD EPYC), summing to 89 s.", "r²SCAN single point with band energies, 3 runs (cell with vacuum): from 29 s (54 atoms, 18 k-points, bands at 25 k-points) to 70 s (90 atoms, 12 k-points, bands at 23 k-points) on 16 vCPUs (AMD EPYC), summing to 2.6 min.", "r²SCAN single point with band energies, 2 runs (9 atoms, bands at 1 k-point): 7 s (108 k-points) and 7 s (72 k-points) on 4 vCPUs (AMD EPYC).", "HSE06 single point with band energies (9 atoms, 108 k-points, bands at 5 k-points): 16 s on 16 vCPUs (Intel Xeon).", "HSE06 single point, 3 runs (cell with vacuum): from 5.9 min (36 atoms, 8 k-points) to 14 min (54 atoms, 4 k-points) on 16 vCPUs (AMD EPYC), summing to 29 min.", "Together these used 14 vCPU-hours.", "These runs were for 3 cuts of its faces together."]}}